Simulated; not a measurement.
{"step": "CH3CH(CH2)NCHCNC* → CH3C(CH2)NCHCNC* + H*", "face": "δ-Ni₂Si(100)", "about": "Part of a network of reactions for the thermal atomic layer deposition of Ni2Si on itself. The slab was cut from the crystal at rev-vdW-DF2's lattice (a = 5.016, b = 3.715, c = 7.040 Å), and is 6.9 Å thick, with its lowest 44% of atoms held and Ni outermost. In rev-vdW-DF2 it had the lowest surface energy, by only 1 to 3%, of 57 endings of 9 low-index faces that aren't polar, each in its smallest cell, at chemical potentials midway between those of the film's equilibria with its two neighbouring solids. In rev-vdW-DF2's tests of this slab with Cl, CO and an adatom, a finer k-mesh than the energies' moved an energy of adsorption by up to 0.007 eV (0.5%), a wider cell (where the site was the same) by 0.009 eV (0.7%), and more held layers by 0.07 eV (5.0%), where the percentages are of those energies' mean size. The film is taken to be this form of the crystal, though it may grow in another, or be amorphous.", "method": "Plane-wave PAW DFT in our DFT code. rev-vdW-DF2 made the structures and vibrations, from starts that learned potentials proposed, and r²SCAN+rVV10, optB88-vdW and RPBE are single points on those structures. optB88-vdW is close kin to rev-vdW-DF2, so their agreement shows little, and RPBE has no dispersion, so it binds large fragments too weakly. A star marks what is adsorbed. Each fragment is alone in its cell on a clean face, where a film that grows is crowded and rough. Energies are electronic, with no zero-point energy unless they say so. The slab is Ni48Si24, with its lowest 32 atoms held, in a cell of 1.05 nm² by 25 Å, with a dipole correction. Its k-mesh is 2×2 shifted for structures and 3×3 for energies, which are extrapolated from a Gaussian smearing of 0.2 eV. Each energy had a search for lower electronic states. rev-vdW-DF2's also tested for a magnet, and the other methods have spin only where it found one. Wavenumbers are with the slab held still, so by the reduced mass the stretch of a bond to one of its atoms is too low, by up to about half where that atom is much the lighter. Reactants and products are each at their lowest found, and apart, from runs that aren't among those timed here. Atoms count as bonded within 1.22 times the sum of their covalent radii plus 0.1 Å, and hollows of different stacking aren't told apart.", "search": "The learned potential PET-MAD began 18 scans and 40 guesses with the bonds half made, and refined the lowest, which it also tried at 24 other places. Another learned potential climbed from 32 copies of the lowest tops. DFT tried 4 of the lowest paths, and a lower one may exist. Moves between sites and conformers are taken to be faster than the step. One calculator jumped between all these structures, which is the likely cause of any warning on its trajectory's energy.", "known_errors": ["Against 15 barriers of small molecules on Ru, Rh, Ir and NiAl, derived from measurements (three are those of functionals that match molecular beams, one of them RPBE), the mean absolute error was 0.41 eV (46% of the mean size) in rev-vdW-DF2, 0.50 (55%) in r²SCAN+rVV10, 0.35 (39%) in optB88-vdW and 0.16 (18%) in RPBE. On average rev-vdW-DF2 put the 7 from the gas 0.56 eV (77%) too low, the 5 splittings on the surface 0.29 eV (31%) too low and the 3 recombinations 0.28 eV (22%) too high. In rev-vdW-DF2, 29 differences between them of over 0.2 eV (0.87 on average) were 58% off, and 86% had the right sign. So rev-vdW-DF2 missed our pass mark (0.2 eV and 25%, with differences under 50% off and 85% right in sign). RPBE met it. Trends between faces are barely tested. No measured case had a halogen, a precursor or a large ligand, or was on Mo or a silicide.", "A random 162 steps were searched again on PET-MAD alone, about three times as hard and from another seed. In rev-vdW-DF2 its top was over 0.1 eV lower (about 14% of a typical barrier) in 24, and that much higher in 11. Only 10 of the lower ones were converged saddles that lead to the products, and those were at most 0.5 eV lower.", "As a test of the program alone, VASP made r²SCAN+rVV10 single points on the same structures for 1099 steps of smaller fragments without spin. Its barriers differed from our DFT code's by a mean 0.004 eV (0.6% of their mean size), and by at most 0.03."], "outcome": "The top is a saddle that was converged on DFT's forces, with a negative curvature along its mode. DFT relaxations from its two sides gave the structures before and after it. Those could stop at 0.05 eV/Å, so either may be a shelf and no true minimum.", "top_above_the_reactants_eV": {"rev-vdW-DF2": 0.69, "r²SCAN+rVV10": 0.6, "optB88-vdW": 0.9, "RPBE": 0.8, "range": "0.30 eV, 40% of their mean size (0.30 eV without RPBE)"}, "reaction_energy_eV": {"rev-vdW-DF2": -0.17, "r²SCAN+rVV10": -0.3, "optB88-vdW": 0.01, "RPBE": 0.07, "range": "0.37 eV, 269% of their mean size (0.31 eV without RPBE)", "signs": "differ, but only by RPBE's"}, "rates": {"about": "By transition-state theory, at kT/h over the highest in free energy of the top and the two sides, with no tunnelling, diffusion or count of equivalent paths. Where two fragments meet, a constant is per site, and is to be multiplied by both coverages. The adsorbate's atoms vibrate harmonically on a rigid slab, with imaginary modes and those under 50 cm⁻¹ raised to that, which understates the entropy of what is loosely bound.", "°C": [200, 300, 400], "forward": {"rev-vdW-DF2_zero_point_change_to_the_top_eV": -0.14, "rev-vdW-DF2_prefactor_over_the_top_at_300_°C_per_s": "3.8e+12", "log10_rate_constant_per_s": {"rev-vdW-DF2": [6.6, 7.7, 8.5], "r²SCAN+rVV10": [7.7, 8.6, 9.2], "optB88-vdW": [4.4, 5.9, 6.9], "RPBE": [5.5, 6.8, 7.7], "range": [3.3, 2.7, 2.3], "range_without_RPBE": [3.3, 2.7, 2.3]}}, "backward": {"rev-vdW-DF2_zero_point_change_to_the_top_eV": 0.01, "rev-vdW-DF2_prefactor_over_the_top_at_300_°C_per_s": "4.2e+12", "log10_rate_constant_per_s": {"rev-vdW-DF2": [3.3, 4.9, 6.1], "r²SCAN+rVV10": [3.0, 4.7, 5.8], "optB88-vdW": [3.1, 4.7, 5.9], "RPBE": [4.8, 6.2, 7.1], "range": [1.8, 1.5, 1.3], "range_without_RPBE": [0.3, 0.2, 0.3]}}}, "in_rev-vdW-DF2": {"apart": {"CH3CH(CH2)NCHCNC*": "C to 2 Ni (×2); N to 1 Si; C to 1 Ni", "CH3C(CH2)NCHCNC*": "C to 2 Ni (×2); C to 1 Ni (×3); N to 1 Ni and 1 Si", "H*": "H to 2 Ni"}, "along_the_path": {"before": {"eV_against_the_top_on_the_structures_mesh": -0.01, "parting_C7–H8_Å": 1.23, "bonded": "C to 2 Ni (×2); N to 1 Ni; C to 1 Ni (×2); H to 1 Ni"}, "top": {"eV_against_the_top_on_the_structures_mesh": 0.0, "parting_C7–H8_Å": 1.36, "bonded": "C to 2 Ni (×2); N to 1 Ni; C to 1 Ni (×2); H to 1 Ni"}, "after": {"eV_against_the_top_on_the_structures_mesh": -0.57, "parting_C7–H8_Å": 2.52, "bonded": "C to 2 Ni (×2); N to 1 Ni; C to 1 Ni (×2); H to 2 Ni"}}, "at_the_top": {"bonds_to_the_slab_Å": {"C1–Ni(s)": [1.9, 1.9], "C3–Ni(s)": [1.97, 2.18], "N6–Ni(s)": [1.98], "C7–Ni(s)": [2.17], "H8–Ni(s)": [1.62], "C9–Ni(s)": [1.99]}, "own_bonds_Å": {"C1–N2": 1.25, "N2–C3": 1.35, "C3–C4": 1.45, "C4–N6": 1.31, "N6–C7": 1.43, "C7–H8": 1.36, "C7–C9": 1.47, "C7–C12": 1.52}, "bader_charge_e": -0.94, "bader_charges_e": {"C1": 0.35, "N2": -1.29, "C3": 0.24, "C4": 0.57, "N6": -1.12, "C7": 0.29, "C9": -0.18, "C12": 0.04}, "work_function_eV": {"clean": 4.95, "with_it": 4.17}, "d_band_centre_of_the_bonded_atoms_when_clean_eV": -1.45, "largest_move_of_a_slab_atom_Å": 0.54, "wavenumbers_cm-1": "263i 97 139 147 217 229 255 277 287 313 334 368 384 420 453 493 519 555 619 726 827 841 892 943 965 982 1003 1045 1183 1190 1219 1333 1354 1399 1434 1444 1464 1538 1611 2945 2981 3007 3014 3035 3086", "structure_Å": "C1 0.00 0.00 1.09; N2 0.86 -0.64 1.74; C3 1.79 -1.53 1.32; C4 2.38 -2.49 2.22; H5 2.85 -2.26 3.18; N6 2.29 -3.70 1.70; C7 3.15 -4.81 2.00; H8 4.16 -4.55 1.12; C9 2.55 -6.12 1.71; H10 1.46 -6.12 1.61; H11 2.94 -6.96 2.28; C12 4.00 -4.70 3.27; H13 4.61 -3.79 3.27; H14 3.34 -4.70 4.15; H15 4.67 -5.56 3.32; Ni(s) 0.11 1.21 -0.37; Ni(s) -1.52 -0.55 0.09; Ni(s) 2.76 -1.34 -0.39; Ni(s) 1.22 -3.25 0.09; Ni(s) 3.69 -5.73 0.12"}}, "run_times": ["a search for a fragment's poses with the learned potential PET-MAD (87 atoms): 737 s on 16 vCPUs (Intel Xeon).", "a search for a step's saddles with the learned potential PET-MAD (87 atoms): 1,416 s on 16 vCPUs (AMD EPYC).", "rev-vdW-DF2 search for a saddle and its ends in our DFT code, with the learned potential PET-MAD choosing the steps, 2 runs (87 atoms): 512 to 998 s each on 16 vCPUs (Intel Xeon).", "rev-vdW-DF2 relaxation of a slab in our DFT code (72 atoms): 23 s on 16 vCPUs (AMD EPYC).", "rev-vdW-DF2 single point on a slab in our DFT code, with a search for lower electronic states, 3 runs (72 to 87 atoms): 17 to 658 s each on 16 vCPUs (AMD EPYC, Intel Xeon).", "r²SCAN+rVV10 single point on a slab in our DFT code, with a search for lower electronic states, 2 runs (72 to 87 atoms): 100 to 235 s each on 16 vCPUs (AMD EPYC, Intel Xeon).", "optB88-vdW single point on a slab in our DFT code, with a search for lower electronic states, 2 runs (72 to 87 atoms): 37 to 68 s each on 16 vCPUs (AMD EPYC, Intel Xeon).", "RPBE single point on a slab in our DFT code, with a search for lower electronic states, 2 runs (72 to 87 atoms): 30 to 64 s each on 16 vCPUs (AMD EPYC).", "searches for saddles and their ends with a learned potential, and not DFT (87 atoms): 6 s on one shared H100.", "rev-vdW-DF2 force constants of an adsorbate by finite differences in our DFT code, 3 runs (87 atoms): 571 to 1,015 s each on 16 vCPUs (AMD EPYC, Intel Xeon)."]}